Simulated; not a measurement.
{"material": "LaPd₃ on BeTe(001)", "family": "metallic compounds on III–V and II–VI semiconductors", "design": {"semiconductor": "BeTe", "face": "(001)", "contact": "LaPd3"}, "name": "LaPd₃ on BeTe(001)", "semiconductor": "BeTe", "semiconductor_face": "(001)", "contact": "LaPd3", "contact_structure": "relaxed from COD 1523422", "contact_space_group": "Pm-3m", "spin": "none, so any magnetic order is left out", "terminating_element": null, "segregated_element": null, "method": "Periodic cells of alternating semiconductor and contact, each with two interfaces and its own orientation of the contact, which takes the strain. The learned potential PET-MAD chose each cell's endings and arrangement. Our DFT code then relaxed all but the semiconductor's middle in r²SCAN (PAW, 480 eV). A barrier joins r²SCAN's Fermi level to the bulk's HSE06 band edges through the electrostatic potential in that middle, with spin–orbit coupling in the valence edge. It and the interface energy are means of the cell's two interfaces. The interface energy is against the bulk semiconductor and the strained contact, whose strain energy is the learned potential's, at the chemical potentials given, which are in the middle of any range that is left free, and against the pure element for any added atoms. That with no reservoir has each cell at the potentials that favour it least, of those that the two crystals allow. A relaxation has settled once its forces are under 0.12 eV/Å and the next step promises under 0.03 eV, or once they are under 0.35 eV/Å and two steps have gained under 0.03 eV.", "check_against_measurements": {"summary": "This method failed its comparison with measurements on such contacts. Against 47 published barriers of cleanly laid contacts on III–V crystals, nearly all pure metals and two on an antimony-covered face, it was 0.30 eV off (root mean square), and 0.19 eV too low on average. The difference between two contacts on one crystal was 0.22 eV off, which is worse than the 0.17 eV of predicting none, though the difference between two semiconductors under one metal did beat that. These compounds, the ordered alloys and interface energies are unchecked. So these values are this method's, and aren't known to be a real contact's.", "properties": {}}, "notes": ["every interface is clean and at 0 K; the search lets the outer 3 to 4 Å of each crystal mix, which for a reactive metal can take up most or all of the contact, as that may be only 11 Å thick", "the search is short and can miss the lowest arrangement, and the barriers have no image lowering or band bending", "the k-mesh is shifted to leave out the zone's centre, so states at a band's very edge aren't sampled; a negative barrier means that the Fermi level lies in the band, and its size is rough", "VASP supplied the band edges' small steps from the k-mesh to the true extrema, and the spin–orbit shift", "the comparison with measurements above has no II–VI crystal; in a separate one, electron barriers on ZnS, ZnTe and CdTe were nearly 0.4 eV too low"], "caution": "Some of these results are doubtful; see the notes after them.", "electron_barrier_eV": 1.65, "hole_barrier_eV": 0.76, "hse06_band_gap_eV": 2.41, "interface_energy_J_per_m2": -0.22, "interface_energy_with_no_reservoir_J_per_m2": 0.62, "values_are": "means over the cells", "cells_without_a_result": 0, "barrier_standard_error_eV": 0.12, "barrier_standard_error_is": "from these cells' scatter", "chemical_potentials_against_the_elements_eV": {"Be": -0.47, "Te": -0.47, "La": -1.66, "Pd": -0.55}, "cells": [{"contact_face": "(100)", "contact_strains_percent": [6.5, 6.5], "area_angstrom2": 80.1, "formula": "Be40La16Pd35Te47", "electron_barrier_eV": 1.37, "hole_barrier_eV": 1.04, "interface_energy_J_per_m2": -0.52, "rough_electron_barriers_at_the_semiconductors_upper_and_lower_faces_from_the_field_in_its_middle_eV": [1.24, 1.49], "k_mesh": [4, 4, 1], "largest_force_eV_per_angstrom": 0.084, "relaxation_settled": true, "thickest_mixed_layer_angstrom": 2.1, "contact_atoms": 51, "contact_atoms_over_3.6_angstrom_from_the_semiconductors": 29, "structure_from_the_learned_potential": {"lattice_angstrom": [[4.002, 8.005, 0.0], [-8.005, 4.002, 0.0], [-4.219, 1.594, 39.028]], "species": ["Pd", "Pd", "Pd", "Pd", "Pd", "Pd", "Pd", "Pd", "Te", "Pd", "La", "La", "La", "La", "Pd", "Te", "Te", "Te", "Te", "Te", "Be", "Be", "Be", "Be", "Be", "Te", "Te", "Te", "Te", "Te", "Be", "Be", "Be", "Be", "Be", "Te", "Te", "Te", "Te", "Te", "Be", "Be", "Be", "Be", "Be", "Te", "Te", "Te", "Te", "Te", "Be", "Be", "Be", "Be", "Be", "Te", "Te", "Te", "Te", "Te", "Be", "Be", "Be", "Be", "Be", "Te", "Te", "Te", "Te", "Te", "Be", "Be", "Be", "Be", "Be", "Te", "Te", "Te", "Te", "Te", "Be", "Be", "Be", "Be", "Be", "Te", "Te", "Te", "Te", "Te", "Be", "Be", "Be", "Be", "Be", "Te", "Te", "Te", "Te", "Te", "La", "La", "La", "La", "Pd", "Te", "Pd", "Pd", "Pd", "Pd", "Pd", "Pd", "Pd", "Pd", "Pd", "Pd", "Pd", "Pd", "La", "La", "La", "La", "Pd", "Pd", "Pd", "Pd", "Pd", "Pd", "Pd", "Pd", "Pd", "Pd", "Pd", "Pd", "La", "La", "La", "La"], "cartesian_positions_angstrom": [[-0.647, 4.615, -15.625], [0.619, 8.497, -15.653], [-1.898, 7.176, -15.751], [1.691, 5.979, -15.36], [-4.36, 5.956, -15.307], [-3.567, 3.237, -15.712], [-4.047, 8.733, -15.632], [-1.136, 2.01, -15.302], [-6.753, 4.805, -14.995], [-0.363, 6.724, -13.698], [-2.346, 4.383, -13.334], [-1.762, 9.804, -14.043], [1.764, 3.848, -13.35], [2.171, 8.067, -13.162], [-3.303, 7.497, -13.277], [0.012, 5.913, -11.259], [-3.981, 9.871, -11.534], [-3.915, 2.031, -11.393], [-4.074, 5.94, -11.229], [-0.061, 2.023, -11.333], [-1.993, 9.993, -10.002], [2.076, 5.973, -9.931], [-2.042, 6.001, -9.858], [-6.088, 6.019, -9.868], [-1.986, 2.05, -9.862], [-1.986, 8.036, -8.522], [-6.023, 3.971, -8.534], [2.006, 4.011, -8.468], [2.023, 7.994, -8.516], [-2.007, 4.017, -8.433], [-3.981, 8.01, -7.076], [-3.998, 11.995, -7.081], [-4.031, 3.997, -7.071], [0.011, 8.009, -7.095], [0.003, 4.017, -7.043], [-0.001, 10.001, -5.669], [-4.006, 6.004, -5.668], [-4.0, 10.004, -5.663], [0.007, 1.994, -5.668], [0.001, 6.021, -5.66], [2.001, 6.004, -4.245], [-2.001, 2.001, -4.245], [-2.001, 6.004, -4.245], [-2.001, 10.006, -4.245], [-6.004, 6.004, -4.245], [2.001, 8.005, -2.83], [-2.001, 4.002, -2.83], [-2.001, 8.005, -2.83], [-6.004, 4.002, -2.83], [-6.004, 8.005, -2.83], [-4.002, 8.005, -1.415], [0.0, 0.0, -1.415], [0.0, 4.002, -1.415], [0.0, 8.005, -1.415], [-4.002, 4.002, -1.415], [-4.002, 10.006, 0.0], [0.0, 2.001, 0.0], [0.0, 6.004, 0.0], [0.0, 10.006, 0.0], [-4.002, 6.004, 0.0], [-2.001, 6.004, 1.415], [-2.001, 10.006, 1.415], [-6.004, 6.004, 1.415], [2.001, 6.004, 1.415], [-2.001, 2.001, 1.415], [-2.001, 8.005, 2.83], [-6.004, 4.002, 2.83], [-6.004, 8.005, 2.83], [2.001, 8.005, 2.83], [-2.001, 4.002, 2.83], [0.0, 4.002, 4.245], [0.0, 8.005, 4.245], [-4.002, 4.002, 4.245], [-4.002, 8.005, 4.245], [4.002, 8.005, 4.245], [-0.002, 6.002, 5.661], [-0.002, 10.007, 5.667], [-4.009, 6.0, 5.668], [-3.999, 10.007, 5.669], [0.001, 1.997, 5.668], [-2.003, 6.012, 7.06], [1.998, 5.994, 7.06], [-2.003, 2.001, 7.067], [-2.0, 10.025, 7.08], [-6.01, 5.985, 7.081], [1.984, 3.99, 8.476], [-1.99, 8.014, 8.473], [-2.027, 4.008, 8.483], [2.02, 7.993, 8.483], [-6.005, 4.001, 8.552], [-4.006, 8.001, 9.853], [-0.033, 3.954, 9.871], [0.019, 8.054, 9.869], [-3.99, 4.029, 9.94], [-4.022, 11.985, 9.936], [-0.003, 6.002, 11.267], [-4.01, 6.075, 11.374], [-0.06, 2.018, 11.377], [-3.986, 9.928, 11.366], [-3.949, 1.978, 11.378], [2.27, 7.892, 13.212], [-6.106, 7.735, 13.222], [-2.287, 4.105, 13.237], [-1.905, 8.323, 13.281], [-0.02, 6.01, 13.894], [-6.047, 3.943, 15.303], [-4.576, 6.726, 15.144], [-0.853, 1.469, 15.153], [-3.456, 2.66, 15.186], [-3.469, 9.37, 15.213], [-0.831, 4.138, 15.71], [1.837, 5.162, 15.721], [0.741, 7.94, 15.673], [-1.902, 6.845, 15.707], [-6.054, 4.014, 18.152], [-2.108, 2.033, 17.528], [-4.013, 7.958, 17.542], [-0.035, 6.048, 17.759], [-1.182, 9.212, 17.455], [3.007, 7.116, 17.384], [-3.105, 4.934, 17.462], [1.099, 2.751, 17.354], [-3.835, 3.065, 19.652], [-0.33, 1.029, 19.475], [-2.131, 7.193, 19.466], [2.039, 4.808, 19.277], [-3.236, 9.88, 19.514], [0.833, 8.293, 19.429], [-4.768, 6.042, 19.579], [-1.035, 3.824, 19.367], [-6.143, 3.978, 21.063], [-1.952, 1.976, 21.541], [-4.083, 8.044, 21.396], [-0.035, 5.997, 20.728], [-1.085, 9.105, 21.643], [2.66, 6.944, 21.296], [-2.784, 5.057, 21.658], [1.003, 2.918, 21.33]]}, "structure_relaxed_in_r2scan": {"lattice_angstrom": [[4.002, 8.005, 0.0], [-8.005, 4.002, 0.0], [-4.211, 1.585, 39.068]], "species": ["Pd", "Pd", "Pd", "Pd", "Pd", "Pd", "Pd", "Pd", "Te", "Pd", "La", "La", "La", "La", "Pd", "Te", "Te", "Te", "Te", "Te", "Be", "Be", "Be", "Be", "Be", "Te", "Te", "Te", "Te", "Te", "Be", "Be", "Be", "Be", "Be", "Te", "Te", "Te", "Te", "Te", "Be", "Be", "Be", "Be", "Be", "Te", "Te", "Te", "Te", "Te", "Be", "Be", "Be", "Be", "Be", "Te", "Te", "Te", "Te", "Te", "Be", "Be", "Be", "Be", "Be", "Te", "Te", "Te", "Te", "Te", "Be", "Be", "Be", "Be", "Be", "Te", "Te", "Te", "Te", "Te", "Be", "Be", "Be", "Be", "Be", "Te", "Te", "Te", "Te", "Te", "Be", "Be", "Be", "Be", "Be", "Te", "Te", "Te", "Te", "Te", "La", "La", "La", "La", "Pd", "Te", "Pd", "Pd", "Pd", "Pd", "Pd", "Pd", "Pd", "Pd", "Pd", "Pd", "Pd", "Pd", "La", "La", "La", "La", "Pd", "Pd", "Pd", "Pd", "Pd", "Pd", "Pd", "Pd", "Pd", "Pd", "Pd", "Pd", "La", "La", "La", "La"], "cartesian_positions_angstrom": [[-0.661, 4.653, -15.64], [0.602, 8.504, -15.636], [-1.89, 7.207, -15.732], [1.677, 5.986, -15.323], [-4.355, 5.97, -15.319], [-3.591, 3.224, -15.751], [-4.05, 8.738, -15.637], [-1.143, 2.026, -15.37], [-6.747, 4.851, -15.002], [-0.372, 6.722, -13.667], [-2.396, 4.428, -13.378], [-1.812, 9.815, -14.081], [1.854, 3.855, -13.319], [2.234, 8.062, -13.232], [-3.248, 7.462, -13.239], [-0.005, 5.903, -11.256], [-3.977, 9.91, -11.478], [-3.911, 2.007, -11.426], [-4.077, 5.91, -11.18], [-0.038, 1.997, -11.318], [-1.969, 9.989, -10.002], [2.059, 5.976, -9.93], [-2.045, 6.011, -9.848], [-6.08, 5.988, -9.848], [-1.984, 2.04, -9.883], [-1.99, 8.033, -8.506], [-6.026, 3.958, -8.506], [1.996, 4.006, -8.465], [2.013, 7.999, -8.505], [-2.013, 4.007, -8.44], [-3.993, 8.008, -7.08], [-4.007, 11.989, -7.079], [-4.025, 3.992, -7.072], [0.007, 8.003, -7.091], [-0.003, 4.008, -7.054], [0.001, 9.998, -5.656], [-4.004, 6.002, -5.662], [-4.005, 10.0, -5.651], [0.004, 1.992, -5.658], [-0.002, 6.01, -5.652], [2.001, 6.004, -4.245], [-2.001, 2.001, -4.245], [-2.001, 6.004, -4.245], [-2.001, 10.006, -4.245], [-6.004, 6.004, -4.245], [2.001, 8.005, -2.83], [-2.001, 4.002, -2.83], [-2.001, 8.005, -2.83], [-6.004, 4.002, -2.83], [-6.004, 8.005, -2.83], [-4.002, 8.005, -1.415], [0.0, 0.0, -1.415], [0.0, 4.002, -1.415], [0.0, 8.005, -1.415], [-4.002, 4.002, -1.415], [-4.002, 10.006, 0.0], [0.0, 2.001, 0.0], [0.0, 6.004, 0.0], [0.0, 10.006, 0.0], [-4.002, 6.004, 0.0], [-2.001, 6.004, 1.415], [-2.001, 10.006, 1.415], [-6.004, 6.004, 1.415], [2.001, 6.004, 1.415], [-2.001, 2.001, 1.415], [-2.001, 8.005, 2.83], [-6.004, 4.002, 2.83], [-6.004, 8.005, 2.83], [2.001, 8.005, 2.83], [-2.001, 4.002, 2.83], [0.0, 4.002, 4.245], [0.0, 8.005, 4.245], [-4.002, 4.002, 4.245], [-4.002, 8.005, 4.245], [4.002, 8.005, 4.245], [0.001, 6.003, 5.65], [0.004, 10.007, 5.656], [-4.005, 6.002, 5.657], [-3.998, 10.006, 5.657], [-0.001, 1.999, 5.656], [-1.998, 6.008, 7.061], [2.0, 5.995, 7.061], [-2.0, 2.0, 7.07], [-1.995, 10.013, 7.07], [-6.008, 5.992, 7.072], [1.986, 3.989, 8.464], [-1.984, 8.013, 8.462], [-2.02, 4.009, 8.474], [2.022, 7.993, 8.473], [-6.002, 3.999, 8.51], [-4.0, 7.998, 9.845], [-0.028, 3.959, 9.878], [0.028, 8.041, 9.875], [-4.006, 4.024, 9.919], [-3.996, 11.983, 9.915], [0.0, 6.004, 11.279], [-4.022, 6.067, 11.337], [-0.04, 2.0, 11.339], [-3.972, 9.931, 11.333], [-3.954, 1.992, 11.338], [2.322, 7.881, 13.259], [-6.118, 7.701, 13.252], [-2.337, 4.117, 13.279], [-1.881, 8.382, 13.328], [-0.019, 6.015, 13.879], [-6.03, 3.938, 15.35], [-4.564, 6.708, 15.158], [-0.879, 1.489, 15.182], [-3.494, 2.672, 15.232], [-3.484, 9.409, 15.23], [-0.826, 4.153, 15.695], [1.821, 5.162, 15.727], [0.74, 7.947, 15.665], [-1.888, 6.852, 15.708], [-6.067, 4.012, 18.181], [-2.112, 2.029, 17.554], [-4.013, 7.964, 17.531], [-0.044, 6.049, 17.774], [-1.178, 9.193, 17.49], [2.973, 7.105, 17.425], [-3.075, 4.941, 17.501], [1.082, 2.768, 17.391], [-3.837, 3.069, 19.665], [-0.333, 1.023, 19.501], [-2.13, 7.18, 19.481], [2.046, 4.816, 19.286], [-3.235, 9.881, 19.512], [0.834, 8.284, 19.451], [-4.77, 6.04, 19.575], [-1.03, 3.821, 19.393], [-6.148, 3.984, 21.057], [-1.936, 1.984, 21.574], [-4.083, 8.054, 21.422], [-0.023, 5.996, 20.743], [-1.091, 9.085, 21.674], [2.663, 6.923, 21.328], [-2.756, 5.071, 21.688], [1.019, 2.945, 21.352]]}}, {"contact_face": "(100)", "contact_strains_percent": [-4.7, -4.7], "area_angstrom2": 64.1, "formula": "Be33La16Pd39Te36", "electron_barrier_eV": 1.57, "hole_barrier_eV": 0.84, "interface_energy_J_per_m2": -0.44, "rough_electron_barriers_at_the_semiconductors_upper_and_lower_faces_from_the_field_in_its_middle_eV": [1.93, 1.2], "k_mesh": [4, 4, 1], "largest_force_eV_per_angstrom": 0.024, "relaxation_settled": true, "thickest_mixed_layer_angstrom": 4.0, "contact_atoms": 55, "contact_atoms_over_3.6_angstrom_from_the_semiconductors": 32, "structure_from_the_learned_potential": {"lattice_angstrom": [[8.005, 0.0, 0.0], [0.0, 8.005, 0.0], [3.904, -4.008, 40.694]], "species": ["Pd", "Pd", "Pd", "Pd", "Pd", "Pd", "Pd", "Pd", "Pd", "Pd", "Pd", "Pd", "La", "La", "La", "La", "Te", "Te", "Te", "Te", "Be", "Be", "Be", "Be", "Te", "Te", "Te", "Te", "Be", "Be", "Be", "Be", "Te", "Te", "Te", "Te", "Be", "Be", "Be", "Be", "Te", "Te", "Te", "Te", "Be", "Be", "Be", "Be", "Te", "Te", "Te", "Te", "Be", "Be", "Be", "Be", "Te", "Te", "Te", "Te", "Be", "Be", "Be", "Be", "Te", "Te", "Te", "Te", "Be", "Be", "Be", "Be", "Te", "Te", "Te", "Te", "Be", "Be", "Be", "Te", "Te", "Te", "Te", "La", "La", "La", "La", "Pd", "Pd", "Pd", "Be", "Be", "Pd", "Pd", "Pd", "Pd", "Pd", "Pd", "Pd", "Pd", "Pd", "Pd", "Pd", "Pd", "La", "La", "La", "La", "Pd", "Pd", "Pd", "Pd", "Pd", "Pd", "Pd", "Pd", "Pd", "Pd", "Pd", "Pd", "La", "La", "La", "La"], "cartesian_positions_angstrom": [[3.996, 4.008, -15.908], [7.995, 0.005, -15.903], [1.991, 2.007, -15.898], [1.991, 6.006, -15.899], [7.995, 4.008, -15.908], [3.996, 0.005, -15.903], [5.993, 2.008, -15.903], [5.994, 6.006, -15.903], [3.99, 2.006, -14.036], [7.99, 2.006, -14.037], [3.99, 6.007, -14.037], [7.99, 6.007, -14.036], [1.992, 0.007, -13.404], [5.994, 4.009, -13.407], [5.994, 0.007, -13.405], [1.992, 4.009, -13.405], [8.007, 2.004, -11.329], [4.004, 2.004, -11.329], [4.004, 6.006, -11.33], [8.007, 6.006, -11.329], [2.005, 2.0, -9.901], [6.007, 1.999, -9.901], [2.005, 6.005, -9.901], [6.007, 6.005, -9.901], [2.005, 4.002, -8.506], [2.005, 8.004, -8.501], [6.007, 8.004, -8.5], [6.007, 4.002, -8.506], [8.007, 4.003, -7.07], [4.005, 4.003, -7.07], [4.004, 0.001, -7.065], [8.007, 0.001, -7.065], [4.004, 6.001, -5.672], [4.004, 2.003, -5.672], [0.001, 6.001, -5.672], [0.001, 2.003, -5.673], [6.004, 2.001, -4.245], [6.004, 6.004, -4.245], [2.001, 2.001, -4.245], [2.001, 6.004, -4.245], [6.004, 4.002, -2.83], [6.004, 8.005, -2.83], [2.001, 4.002, -2.83], [2.001, 8.005, -2.83], [0.0, 0.0, -1.415], [0.0, 4.002, -1.415], [4.002, 0.0, -1.415], [4.002, 4.002, -1.415], [0.0, 2.001, 0.0], [0.0, 6.004, 0.0], [4.002, 2.001, 0.0], [4.002, 6.004, 0.0], [2.001, 6.004, 1.415], [2.001, 2.001, 1.415], [6.004, 6.004, 1.415], [6.004, 2.001, 1.415], [2.001, 8.005, 2.83], [2.001, 4.002, 2.83], [6.004, 8.005, 2.83], [6.004, 4.002, 2.83], [4.002, 4.002, 4.245], [4.002, 0.0, 4.245], [8.005, 4.002, 4.245], [8.005, 0.0, 4.245], [4.009, 5.999, 5.669], [4.005, 2.002, 5.657], [-0.013, 6.003, 5.659], [-0.013, 2.0, 5.657], [1.988, 2.072, 7.054], [1.984, 5.931, 7.065], [6.001, 2.017, 7.085], [6.01, 5.982, 7.102], [1.98, 0.004, 8.427], [2.18, 3.992, 8.504], [5.969, 0.006, 8.519], [6.04, 3.986, 8.542], [0.165, 4.016, 9.665], [0.014, 0.059, 9.825], [3.931, 0.015, 9.879], [0.005, 6.056, 11.281], [3.597, 1.868, 11.423], [-0.025, 1.875, 11.468], [3.635, 6.178, 11.46], [5.728, 4.015, 11.784], [5.87, 0.061, 13.435], [1.802, 3.964, 13.468], [1.9, 7.949, 13.598], [7.515, 5.7, 13.936], [4.166, 2.312, 14.021], [4.198, 5.69, 14.052], [5.863, 4.009, 14.908], [7.929, 1.943, 15.676], [7.884, 7.786, 15.832], [1.936, 5.951, 15.839], [3.93, 7.947, 15.849], [2.078, 1.992, 15.873], [7.913, 4.08, 16.024], [5.81, 1.967, 16.063], [3.893, 4.007, 16.144], [5.88, 5.987, 16.14], [7.908, 6.006, 18.286], [7.901, 1.992, 18.225], [3.874, 6.014, 18.256], [3.877, 1.981, 18.3], [5.889, 3.998, 18.311], [5.889, -0.012, 18.244], [1.893, 4.002, 18.247], [1.894, -0.016, 18.105], [7.906, 3.999, 20.432], [7.91, 0.002, 20.39], [3.882, 4.002, 20.434], [3.879, -0.005, 20.4], [5.894, 6.011, 20.433], [5.897, 1.987, 20.432], [1.893, 6.015, 20.401], [1.887, 1.984, 20.393], [7.896, 6.003, 22.554], [7.897, 1.996, 22.554], [3.892, 6.002, 22.558], [3.891, 1.996, 22.551], [5.896, 3.999, 22.638], [5.896, -0.003, 22.626], [1.893, 3.999, 22.628], [1.893, -0.003, 22.613]]}, "structure_relaxed_in_r2scan": {"lattice_angstrom": [[8.005, 0.0, 0.0], [0.0, 8.005, 0.0], [3.905, -4.012, 40.718]], "species": ["Pd", "Pd", "Pd", "Pd", "Pd", "Pd", "Pd", "Pd", "Pd", "Pd", "Pd", "Pd", "La", "La", "La", "La", "Te", "Te", "Te", "Te", "Be", "Be", "Be", "Be", "Te", "Te", "Te", "Te", "Be", "Be", "Be", "Be", "Te", "Te", "Te", "Te", "Be", "Be", "Be", "Be", "Te", "Te", "Te", "Te", "Be", "Be", "Be", "Be", "Te", "Te", "Te", "Te", "Be", "Be", "Be", "Be", "Te", "Te", "Te", "Te", "Be", "Be", "Be", "Be", "Te", "Te", "Te", "Te", "Be", "Be", "Be", "Be", "Te", "Te", "Te", "Te", "Be", "Be", "Be", "Te", "Te", "Te", "Te", "La", "La", "La", "La", "Pd", "Pd", "Pd", "Be", "Be", "Pd", "Pd", "Pd", "Pd", "Pd", "Pd", "Pd", "Pd", "Pd", "Pd", "Pd", "Pd", "La", "La", "La", "La", "Pd", "Pd", "Pd", "Pd", "Pd", "Pd", "Pd", "Pd", "Pd", "Pd", "Pd", "Pd", "La", "La", "La", "La"], "cartesian_positions_angstrom": [[4.0, 4.003, -15.913], [7.997, 0.0, -15.899], [1.996, 2.004, -15.885], [1.996, 6.003, -15.889], [7.997, 4.004, -15.912], [3.999, 0.001, -15.905], [5.998, 2.004, -15.898], [5.999, 6.003, -15.899], [3.998, 2.004, -14.015], [7.999, 2.003, -14.014], [3.998, 6.003, -14.016], [7.998, 6.004, -14.014], [1.997, 0.001, -13.49], [5.999, 4.003, -13.503], [5.998, 0.001, -13.49], [1.995, 4.004, -13.489], [8.001, 2.003, -11.341], [4.001, 2.002, -11.341], [4.002, 6.002, -11.343], [8.001, 6.003, -11.341], [1.999, 2.001, -9.922], [6.001, 2.001, -9.919], [1.999, 6.003, -9.922], [6.002, 6.003, -9.92], [2.0, 4.002, -8.501], [2.0, 8.004, -8.502], [6.002, 8.004, -8.5], [6.002, 4.002, -8.5], [8.004, 4.002, -7.075], [4.001, 4.002, -7.074], [4.001, -0.0, -7.074], [8.004, -0.0, -7.074], [4.002, 6.003, -5.666], [4.002, 2.001, -5.667], [-0.0, 6.003, -5.667], [-0.0, 2.001, -5.667], [6.004, 2.001, -4.245], [6.004, 6.004, -4.245], [2.001, 2.001, -4.245], [2.001, 6.004, -4.245], [6.004, 4.002, -2.83], [6.004, 8.005, -2.83], [2.001, 4.002, -2.83], [2.001, 8.005, -2.83], [0.0, 0.0, -1.415], [0.0, 4.002, -1.415], [4.002, 0.0, -1.415], [4.002, 4.002, -1.415], [0.0, 2.001, 0.0], [0.0, 6.004, 0.0], [4.002, 2.001, 0.0], [4.002, 6.004, 0.0], [2.001, 6.004, 1.415], [2.001, 2.001, 1.415], [6.004, 6.004, 1.415], [6.004, 2.001, 1.415], [2.001, 8.005, 2.83], [2.001, 4.002, 2.83], [6.004, 8.005, 2.83], [6.004, 4.002, 2.83], [4.002, 4.002, 4.245], [4.002, 0.0, 4.245], [8.005, 4.002, 4.245], [8.005, 0.0, 4.245], [4.005, 5.998, 5.668], [4.002, 2.004, 5.657], [-0.011, 6.006, 5.657], [-0.014, 1.998, 5.653], [1.983, 2.062, 7.054], [1.982, 5.939, 7.067], [6.001, 2.014, 7.086], [6.011, 5.981, 7.1], [1.979, 0.005, 8.431], [2.142, 3.992, 8.496], [5.952, 0.004, 8.516], [6.01, 3.986, 8.54], [0.135, 3.976, 9.676], [-0.003, 0.045, 9.817], [3.916, 0.018, 9.911], [0.018, 6.065, 11.289], [3.613, 1.89, 11.424], [-0.025, 1.871, 11.436], [3.646, 6.165, 11.442], [5.736, 4.028, 11.794], [5.911, 0.102, 13.542], [1.81, 3.965, 13.506], [1.936, 7.959, 13.636], [7.567, 5.753, 13.931], [4.15, 2.302, 14.019], [4.191, 5.731, 14.026], [5.85, 4.041, 14.974], [7.962, 1.937, 15.804], [7.895, 7.791, 15.874], [1.934, 5.955, 15.824], [3.933, 7.957, 15.858], [2.096, 2.006, 15.887], [7.913, 4.084, 15.998], [5.823, 1.983, 16.051], [3.896, 4.031, 16.102], [5.882, 5.998, 16.11], [7.91, 6.004, 18.216], [7.907, 1.99, 18.237], [3.893, 6.004, 18.188], [3.89, 1.987, 18.223], [5.9, 3.998, 18.327], [5.894, -0.009, 18.284], [1.899, 4.004, 18.264], [1.909, -0.021, 18.152], [7.907, 3.996, 20.44], [7.912, -0.01, 20.388], [3.897, 3.996, 20.442], [3.89, -0.011, 20.397], [5.9, 5.998, 20.444], [5.901, 1.99, 20.443], [1.902, 6.004, 20.392], [1.899, 1.983, 20.384], [7.905, 5.995, 22.605], [7.903, 1.992, 22.603], [3.896, 5.999, 22.61], [3.899, 1.989, 22.604], [5.899, 3.995, 22.642], [5.903, -0.01, 22.626], [1.901, 3.992, 22.621], [1.896, -0.008, 22.596]]}}, {"contact_face": "(110)", "contact_strains_percent": [1.1, -4.7], "area_angstrom2": 96.1, "formula": "Be48La20Pd51Te57", "electron_barrier_eV": 1.91, "hole_barrier_eV": 0.5, "interface_energy_J_per_m2": -0.03, "rough_electron_barriers_at_the_semiconductors_upper_and_lower_faces_from_the_field_in_its_middle_eV": [1.83, 1.99], "k_mesh": [6, 2, 1], "largest_force_eV_per_angstrom": 0.033, "relaxation_settled": true, "thickest_mixed_layer_angstrom": 1.7, "contact_atoms": 71, "contact_atoms_over_3.6_angstrom_from_the_semiconductors": 46, "structure_from_the_learned_potential": {"lattice_angstrom": [[4.002, 4.002, 0.0], [-12.007, 12.007, 0.0], [0.093, -2.634, 40.317]], "species": ["Pd", "Pd", "Pd", "La", "Pd", "La", "La", "La", "Pd", "Pd", "Pd", "Pd", "Pd", "Pd", "Pd", "Pd", "Te", "Pd", "La", "La", "Te", "Pd", "La", "Pd", "La", "Te", "Te", "Te", "Te", "Te", "Te", "Be", "Be", "Be", "Be", "Be", "Be", "Te", "Te", "Te", "Te", "Te", "Te", "Be", "Be", "Be", "Be", "Be", "Be", "Te", "Te", "Te", "Te", "Te", "Te", "Be", "Be", "Be", "Be", "Be", "Be", "Te", "Te", "Te", "Te", "Te", "Te", "Be", "Be", "Be", "Be", "Be", "Be", "Te", "Te", "Te", "Te", "Te", "Te", "Be", "Be", "Be", "Be", "Be", "Be", "Te", "Te", "Te", "Te", "Te", "Te", "Be", "Be", "Be", "Be", "Be", "Be", "Te", "Te", "Te", "Te", "Te", "Te", "Be", "Be", "Be", "Be", "Be", "Be", "Te", "Te", "Te", "Te", "Te", "Te", "Be", "Be", "Be", "Be", "Be", "Be", "Te", "Te", "Te", "Te", "Te", "Te", "La", "Pd", "Pd", "Te", "La", "La", "La", "Pd", "Pd", "Pd", "Pd", "Pd", "Pd", "Pd", "Pd", "Pd", "Pd", "La", "La", "La", "Pd", "La", "Pd", "Pd", "Pd", "Pd", "Pd", "Pd", "Pd", "Pd", "Pd", "Pd", "Pd", "La", "La", "La", "La", "Pd", "Pd", "Pd", "Pd", "Pd", "Pd", "Pd", "Pd", "Pd", "Pd", "Pd", "Pd"], "cartesian_positions_angstrom": [[-7.526, 14.198, -17.35], [-4.508, 11.209, -17.201], [1.447, 5.162, -17.17], [-6.527, 9.176, -17.305], [-1.706, 8.356, -17.071], [-9.538, 12.202, -17.225], [-0.581, 3.188, -17.102], [-3.675, 6.32, -16.995], [-3.239, 3.671, -15.939], [-1.078, 5.836, -15.864], [-6.981, 11.693, -15.89], [-9.056, 9.715, -15.831], [-0.016, 0.575, -15.774], [2.026, 2.675, -15.784], [-4.092, 8.913, -15.649], [-6.084, 6.777, -15.38], [-7.559, 14.01, -14.632], [-6.632, 9.357, -14.318], [1.509, 5.058, -13.944], [-4.728, 11.465, -13.895], [-1.914, 4.422, -13.845], [0.095, 2.533, -13.871], [-1.631, 8.244, -13.678], [-4.505, 7.84, -13.19], [-9.898, 12.216, -12.992], [-7.952, 9.899, -11.601], [-4.094, 5.978, -11.344], [-0.028, 6.19, -11.322], [-3.974, 9.773, -11.336], [0.066, 2.088, -11.272], [-7.968, 14.112, -11.217], [-6.046, 9.925, -10.006], [-2.036, 6.009, -9.949], [-9.919, 9.955, -9.951], [-2.021, 2.083, -9.929], [-2.013, 9.962, -9.871], [2.066, 2.067, -9.825], [-5.982, 11.945, -8.556], [-6.047, 7.981, -8.498], [-9.953, 11.991, -8.5], [-1.998, 4.043, -8.475], [-2.019, 7.977, -8.465], [2.006, 4.08, -8.468], [-4.034, 7.999, -7.081], [-7.967, 11.999, -7.093], [-0.007, 8.006, -7.07], [-4.023, 11.984, -7.082], [-11.98, 12.017, -7.085], [0.005, 4.032, -7.063], [-8.004, 9.996, -5.669], [-7.994, 14.007, -5.674], [-4.011, 6.003, -5.658], [-4.01, 9.996, -5.658], [0.011, 2.01, -5.665], [0.002, 6.014, -5.644], [-2.001, 10.006, -4.245], [-6.004, 10.006, -4.245], [2.001, 6.004, -4.245], [-2.001, 6.004, -4.245], [-6.004, 14.008, -4.245], [2.001, 2.001, -4.245], [-6.004, 8.005, -2.83], [-6.004, 12.007, -2.83], [-2.001, 4.002, -2.83], [-2.001, 8.005, -2.83], [-10.006, 12.007, -2.83], [2.001, 4.002, -2.83], [0.0, 8.005, -1.415], [-4.002, 8.005, -1.415], [4.002, 4.002, -1.415], [0.0, 4.002, -1.415], [-4.002, 12.007, -1.415], [-8.005, 12.007, -1.415], [-4.002, 6.004, 0.0], [-4.002, 10.006, 0.0], [0.0, 2.001, 0.0], [0.0, 6.004, 0.0], [-8.005, 10.006, 0.0], [-8.005, 14.008, 0.0], [2.001, 6.004, 1.415], [-2.001, 6.004, 1.415], [-6.004, 14.008, 1.415], [2.001, 2.001, 1.415], [-2.001, 10.006, 1.415], [-6.004, 10.006, 1.415], [-2.001, 4.002, 2.83], [-2.001, 8.005, 2.83], [-10.006, 12.007, 2.83], [2.001, 4.002, 2.83], [-6.004, 8.005, 2.83], [-6.004, 12.007, 2.83], [4.002, 4.002, 4.245], [0.0, 4.002, 4.245], [-4.002, 12.007, 4.245], [-8.005, 12.007, 4.245], [0.0, 8.005, 4.245], [-4.002, 8.005, 4.245], [0.014, 1.986, 5.656], [0.016, 6.001, 5.65], [-8.028, 10.001, 5.673], [-8.009, 14.0, 5.663], [-4.0, 6.018, 5.651], [-4.017, 10.013, 5.668], [-1.988, 6.018, 7.049], [-6.004, 6.053, 7.06], [2.02, 5.978, 7.065], [-6.032, 10.01, 7.09], [-10.001, 13.966, 7.088], [-6.032, 14.002, 7.112], [-1.957, 8.051, 8.426], [-1.96, 3.998, 8.433], [2.012, 3.959, 8.476], [-6.036, 8.027, 8.531], [-6.079, 11.99, 8.531], [-10.026, 11.984, 8.559], [-3.925, 8.072, 9.847], [-3.958, 4.027, 9.841], [0.018, 3.993, 9.885], [-4.109, 11.994, 9.938], [-8.045, 15.97, 9.955], [-8.044, 11.96, 10.032], [-3.713, 6.063, 11.163], [0.081, 6.01, 11.255], [-4.069, 10.019, 11.354], [-0.134, 1.985, 11.352], [-8.076, 13.98, 11.434], [-8.193, 9.889, 11.504], [-5.805, 7.78, 12.97], [1.896, 6.105, 13.174], [-10.135, 10.429, 13.407], [-1.274, 8.576, 13.765], [-1.724, 5.266, 13.773], [1.811, 2.818, 13.78], [-7.164, 11.734, 13.872], [-0.02, 0.602, 14.112], [-3.83, 9.518, 14.251], [-8.18, 8.308, 14.564], [-0.883, 3.036, 15.501], [1.006, 5.036, 15.562], [-9.743, 12.236, 15.551], [-7.856, 14.219, 15.594], [-4.132, 6.038, 15.644], [-6.089, 10.013, 15.76], [-2.222, 7.789, 15.991], [-2.717, 10.661, 16.842], [-9.304, 9.655, 16.835], [0.494, 7.493, 16.986], [-1.421, 5.379, 17.022], [-0.419, 0.635, 17.095], [1.594, 2.618, 17.013], [-7.504, 11.856, 17.116], [-4.506, 8.424, 17.17], [-7.938, 14.193, 18.605], [-9.958, 12.143, 18.572], [1.034, 5.071, 18.59], [-0.982, 3.058, 18.611], [-1.934, 8.088, 18.697], [-3.949, 6.026, 18.523], [-5.002, 11.119, 18.5], [-6.988, 9.122, 18.505], [1.525, 2.611, 20.106], [-1.476, 5.554, 20.114], [-4.464, 8.566, 20.08], [-7.479, 11.637, 20.028], [-0.484, 0.621, 20.149], [-3.468, 3.559, 20.121], [-6.487, 6.6, 19.939], [-9.458, 9.61, 20.002], [-9.982, 12.083, 21.565], [-7.963, 14.108, 21.572], [-1.011, 3.111, 21.646], [1.01, 5.131, 21.597], [-3.977, 6.059, 21.547], [-1.956, 8.07, 21.597], [-6.964, 9.08, 21.486], [-4.948, 11.099, 21.492]]}, "structure_relaxed_in_r2scan": {"lattice_angstrom": [[4.002, 4.002, 0.0], [-12.007, 12.007, 0.0], [0.094, -2.62, 40.295]], "species": ["Pd", "Pd", "Pd", "La", "Pd", "La", "La", "La", "Pd", "Pd", "Pd", "Pd", "Pd", "Pd", "Pd", "Pd", "Te", "Pd", "La", "La", "Te", "Pd", "La", "Pd", "La", "Te", "Te", "Te", "Te", "Te", "Te", "Be", "Be", "Be", "Be", "Be", "Be", "Te", "Te", "Te", "Te", "Te", "Te", "Be", "Be", "Be", "Be", "Be", "Be", "Te", "Te", "Te", "Te", "Te", "Te", "Be", "Be", "Be", "Be", "Be", "Be", "Te", "Te", "Te", "Te", "Te", "Te", "Be", "Be", "Be", "Be", "Be", "Be", "Te", "Te", "Te", "Te", "Te", "Te", "Be", "Be", "Be", "Be", "Be", "Be", "Te", "Te", "Te", "Te", "Te", "Te", "Be", "Be", "Be", "Be", "Be", "Be", "Te", "Te", "Te", "Te", "Te", "Te", "Be", "Be", "Be", "Be", "Be", "Be", "Te", "Te", "Te", "Te", "Te", "Te", "Be", "Be", "Be", "Be", "Be", "Be", "Te", "Te", "Te", "Te", "Te", "Te", "La", "Pd", "Pd", "Te", "La", "La", "La", "Pd", "Pd", "Pd", "Pd", "Pd", "Pd", "Pd", "Pd", "Pd", "Pd", "La", "La", "La", "Pd", "La", "Pd", "Pd", "Pd", "Pd", "Pd", "Pd", "Pd", "Pd", "Pd", "Pd", "Pd", "La", "La", "La", "La", "Pd", "Pd", "Pd", "Pd", "Pd", "Pd", "Pd", "Pd", "Pd", "Pd", "Pd", "Pd"], "cartesian_positions_angstrom": [[-7.545, 14.234, -17.328], [-4.513, 11.195, -17.215], [1.428, 5.188, -17.185], [-6.52, 9.149, -17.243], [-1.689, 8.352, -17.05], [-9.537, 12.218, -17.229], [-0.6, 3.209, -17.131], [-3.675, 6.326, -16.993], [-3.236, 3.642, -15.869], [-1.056, 5.832, -15.824], [-6.99, 11.701, -15.887], [-9.05, 9.733, -15.825], [-0.026, 0.601, -15.783], [2.01, 2.702, -15.802], [-4.066, 8.918, -15.59], [-6.028, 6.788, -15.31], [-7.544, 13.999, -14.626], [-6.621, 9.408, -14.226], [1.612, 4.926, -13.877], [-4.661, 11.483, -13.964], [-1.914, 4.453, -13.852], [0.09, 2.537, -13.886], [-1.639, 8.213, -13.653], [-4.545, 7.881, -13.145], [-9.886, 12.181, -12.941], [-7.956, 9.865, -11.564], [-4.083, 5.983, -11.333], [-0.016, 6.18, -11.327], [-3.981, 9.833, -11.328], [0.038, 2.072, -11.278], [-7.99, 14.091, -11.193], [-6.036, 9.916, -9.99], [-2.026, 6.012, -9.939], [-9.94, 9.941, -9.934], [-2.039, 2.088, -9.91], [-2.01, 9.969, -9.874], [2.044, 2.063, -9.812], [-5.982, 11.942, -8.545], [-6.042, 7.981, -8.492], [-9.967, 11.985, -8.498], [-2.003, 4.045, -8.472], [-2.013, 7.982, -8.466], [1.992, 4.072, -8.467], [-4.024, 7.999, -7.078], [-7.977, 11.996, -7.09], [-0.007, 8.008, -7.066], [-4.017, 11.983, -7.078], [-11.991, 12.011, -7.084], [-0.003, 4.033, -7.058], [-8.006, 9.995, -5.668], [-7.998, 14.005, -5.672], [-4.01, 6.005, -5.655], [-4.009, 9.996, -5.655], [0.008, 2.008, -5.665], [0.0, 6.018, -5.642], [-2.001, 10.006, -4.245], [-6.004, 10.006, -4.245], [2.001, 6.004, -4.245], [-2.001, 6.004, -4.245], [-6.004, 14.008, -4.245], [2.001, 2.001, -4.245], [-6.004, 8.005, -2.83], [-6.004, 12.007, -2.83], [-2.001, 4.002, -2.83], [-2.001, 8.005, -2.83], [-10.006, 12.007, -2.83], [2.001, 4.002, -2.83], [0.0, 8.005, -1.415], [-4.002, 8.005, -1.415], [4.002, 4.002, -1.415], [0.0, 4.002, -1.415], [-4.002, 12.007, -1.415], [-8.005, 12.007, -1.415], [-4.002, 6.004, 0.0], [-4.002, 10.006, 0.0], [0.0, 2.001, 0.0], [0.0, 6.004, 0.0], [-8.005, 10.006, 0.0], [-8.005, 14.008, 0.0], [2.001, 6.004, 1.415], [-2.001, 6.004, 1.415], [-6.004, 14.008, 1.415], [2.001, 2.001, 1.415], [-2.001, 10.006, 1.415], [-6.004, 10.006, 1.415], [-2.001, 4.002, 2.83], [-2.001, 8.005, 2.83], [-10.006, 12.007, 2.83], [2.001, 4.002, 2.83], [-6.004, 8.005, 2.83], [-6.004, 12.007, 2.83], [4.002, 4.002, 4.245], [0.0, 4.002, 4.245], [-4.002, 12.007, 4.245], [-8.005, 12.007, 4.245], [0.0, 8.005, 4.245], [-4.002, 8.005, 4.245], [0.016, 1.988, 5.657], [0.02, 6.001, 5.649], [-8.024, 10.001, 5.676], [-8.009, 13.999, 5.665], [-3.993, 6.02, 5.65], [-4.013, 10.012, 5.672], [-1.98, 6.018, 7.046], [-5.993, 6.045, 7.059], [2.024, 5.982, 7.064], [-6.026, 10.004, 7.091], [-10.001, 13.971, 7.086], [-6.03, 13.998, 7.104], [-1.932, 8.044, 8.43], [-1.96, 4.003, 8.437], [2.016, 3.961, 8.477], [-6.02, 8.022, 8.533], [-6.073, 11.991, 8.525], [-10.031, 11.981, 8.549], [-3.897, 8.044, 9.831], [-3.938, 4.035, 9.858], [0.022, 4.006, 9.871], [-4.101, 11.986, 9.925], [-8.043, 15.971, 9.951], [-8.056, 11.973, 10.009], [-3.718, 6.063, 11.186], [0.076, 6.004, 11.261], [-4.033, 10.008, 11.32], [-0.094, 2.002, 11.327], [-8.111, 13.969, 11.424], [-8.16, 9.91, 11.48], [-5.838, 7.803, 12.939], [1.924, 6.028, 13.162], [-10.082, 10.476, 13.388], [-1.303, 8.627, 13.81], [-1.695, 5.316, 13.788], [1.822, 2.748, 13.814], [-7.143, 11.743, 13.892], [0.0, 0.527, 13.988], [-3.917, 9.506, 14.262], [-8.167, 8.32, 14.566], [-0.911, 3.029, 15.437], [0.96, 5.052, 15.51], [-9.779, 12.24, 15.544], [-7.838, 14.223, 15.545], [-4.122, 6.006, 15.65], [-6.098, 10.038, 15.817], [-2.247, 7.74, 15.968], [-2.696, 10.632, 16.885], [-9.309, 9.656, 16.86], [0.507, 7.478, 17.0], [-1.42, 5.372, 17.048], [-0.426, 0.66, 17.023], [1.574, 2.658, 17.01], [-7.526, 11.879, 17.077], [-4.514, 8.413, 17.136], [-7.939, 14.208, 18.554], [-9.961, 12.162, 18.532], [1.035, 5.071, 18.592], [-0.972, 3.069, 18.613], [-1.938, 8.107, 18.677], [-3.95, 6.042, 18.523], [-5.019, 11.137, 18.488], [-6.984, 9.122, 18.504], [1.535, 2.621, 20.09], [-1.479, 5.573, 20.113], [-4.477, 8.589, 20.054], [-7.478, 11.651, 20.002], [-0.479, 0.636, 20.099], [-3.463, 3.57, 20.13], [-6.492, 6.608, 19.977], [-9.455, 9.631, 19.983], [-9.984, 12.114, 21.548], [-7.974, 14.124, 21.558], [-1.002, 3.131, 21.647], [1.0, 5.144, 21.613], [-3.973, 6.083, 21.555], [-1.968, 8.084, 21.577], [-6.954, 9.096, 21.507], [-4.95, 11.109, 21.508]]}}, {"contact_face": "(110)", "contact_strains_percent": [1.1, -4.7], "area_angstrom2": 96.1, "formula": "Be48La21Pd52Te55", "electron_barrier_eV": 1.76, "hole_barrier_eV": 0.65, "interface_energy_J_per_m2": 0.1, "rough_electron_barriers_at_the_semiconductors_upper_and_lower_faces_from_the_field_in_its_middle_eV": [2.0, 1.53], "k_mesh": [4, 2, 1], "largest_force_eV_per_angstrom": 0.093, "relaxation_settled": true, "thickest_mixed_layer_angstrom": 0.9, "contact_atoms": 73, "contact_atoms_over_3.6_angstrom_from_the_semiconductors": 51, "structure_from_the_learned_potential": {"lattice_angstrom": [[8.005, 0.0, 0.0], [0.0, 12.007, 0.0], [-0.019, 4.817, 40.13]], "species": ["Pd", "Pd", "La", "Pd", "Pd", "La", "La", "La", "Pd", "Pd", "Pd", "Pd", "Pd", "Pd", "Pd", "Pd", "Te", "Pd", "Pd", "La", "La", "La", "La", "La", "Te", "Te", "Te", "Te", "Te", "Te", "Be", "Be", "Be", "Be", "Be", "Be", "Te", "Te", "Te", "Te", "Te", "Te", "Be", "Be", "Be", "Be", "Be", "Be", "Te", "Te", "Te", "Te", "Te", "Te", "Be", "Be", "Be", "Be", "Be", "Be", "Te", "Te", "Te", "Te", "Te", "Te", "Be", "Be", "Be", "Be", "Be", "Be", "Te", "Te", "Te", "Te", "Te", "Te", "Be", "Be", "Be", "Be", "Be", "Be", "Te", "Te", "Te", "Te", "Te", "Te", "Be", "Be", "Be", "Be", "Be", "Be", "Te", "Te", "Te", "Te", "Te", "Te", "Be", "Be", "Be", "Be", "Be", "Be", "Te", "Te", "Te", "Te", "Te", "Te", "Be", "Be", "Be", "Be", "Be", "Be", "Te", "Te", "Te", "Te", "Te", "Te", "La", "La", "Pd", "Pd", "Pd", "Pd", "La", "La", "Pd", "Pd", "Pd", "Pd", "Pd", "Pd", "Pd", "Pd", "Pd", "Pd", "Pd", "Pd", "Pd", "Pd", "La", "La", "La", "La", "Pd", "Pd", "Pd", "Pd", "Pd", "Pd", "Pd", "Pd", "Pd", "Pd", "Pd", "Pd", "La", "La", "La", "La", "Pd", "Pd", "Pd", "Pd", "Pd", "Pd", "Pd", "Pd"], "cartesian_positions_angstrom": [[2.012, 3.032, -17.051], [2.011, 9.24, -17.035], [2.018, 0.176, -17.17], [6.013, 2.974, -16.979], [6.01, 9.331, -16.954], [6.016, 0.149, -17.08], [6.01, 6.138, -16.878], [2.01, 6.144, -16.861], [7.978, 4.271, -15.679], [4.047, 4.265, -15.674], [4.07, 7.994, -15.654], [7.947, 7.994, -15.658], [7.957, 10.694, -15.387], [4.07, 10.696, -15.373], [7.862, 1.59, -15.291], [4.177, 1.585, -15.266], [2.001, 0.098, -14.024], [3.704, 6.115, -13.846], [0.294, 6.118, -13.845], [2.001, 8.838, -13.752], [2.001, 3.382, -13.723], [6.003, 4.007, -13.325], [6.0, 7.973, -13.172], [6.009, 12.014, -13.199], [4.075, 2.011, -11.407], [7.936, 2.01, -11.407], [4.071, 10.014, -11.384], [7.939, 10.01, -11.384], [0.024, 5.969, -11.265], [3.983, 5.975, -11.265], [2.004, 2.011, -9.989], [2.003, 10.003, -9.968], [6.006, 5.997, -9.896], [6.006, 2.072, -9.886], [6.005, 9.952, -9.866], [2.004, 5.999, -9.838], [2.003, 0.006, -8.566], [2.004, 8.033, -8.502], [2.004, 3.97, -8.499], [6.006, 0.01, -8.511], [6.006, 4.02, -8.447], [6.005, 7.985, -8.449], [0.006, 0.004, -7.104], [3.999, 0.004, -7.105], [0.011, 3.995, -7.06], [0.01, 8.013, -7.061], [3.995, 3.994, -7.059], [3.995, 8.014, -7.06], [4.0, 1.99, -5.667], [3.994, 6.004, -5.661], [4.0, 10.018, -5.67], [0.004, 1.992, -5.667], [0.011, 6.004, -5.661], [0.005, 10.017, -5.67], [6.004, 10.006, -4.245], [6.004, 2.001, -4.245], [6.004, 6.004, -4.245], [2.001, 10.006, -4.245], [2.001, 2.001, -4.245], [2.001, 6.004, -4.245], [6.004, 12.007, -2.83], [6.004, 4.002, -2.83], [6.004, 8.005, -2.83], [2.001, 12.007, -2.83], [2.001, 4.002, -2.83], [2.001, 8.005, -2.83], [0.0, 8.005, -1.415], [0.0, 0.0, -1.415], [0.0, 4.002, -1.415], [4.002, 8.005, -1.415], [4.002, 0.0, -1.415], [4.002, 4.002, -1.415], [0.0, 10.006, 0.0], [0.0, 2.001, 0.0], [0.0, 6.004, 0.0], [4.002, 10.006, 0.0], [4.002, 2.001, 0.0], [4.002, 6.004, 0.0], [2.001, 6.004, 1.415], [2.001, 10.006, 1.415], [2.001, 2.001, 1.415], [6.004, 6.004, 1.415], [6.004, 10.006, 1.415], [6.004, 2.001, 1.415], [2.001, 8.005, 2.83], [2.001, 12.007, 2.83], [2.001, 4.002, 2.83], [6.004, 8.005, 2.83], [6.004, 12.007, 2.83], [6.004, 4.002, 2.83], [4.002, 4.002, 4.245], [4.002, 8.005, 4.245], [4.002, 0.0, 4.245], [8.005, 4.002, 4.245], [8.005, 8.005, 4.245], [8.005, 0.0, 4.245], [4.003, 6.004, 5.652], [3.999, 10.002, 5.651], [4.001, 2.001, 5.671], [-0.001, 6.004, 5.652], [0.001, 10.002, 5.651], [8.002, 2.0, 5.671], [6.002, 10.01, 7.061], [2.0, 5.994, 7.063], [6.002, 6.003, 7.071], [1.999, 10.004, 7.072], [6.0, 2.016, 7.104], [1.998, 1.987, 7.104], [2.001, 7.994, 8.475], [6.004, 8.008, 8.475], [5.998, 11.989, 8.479], [1.997, 4.015, 8.486], [1.996, 11.97, 8.509], [6.0, 4.037, 8.513], [4.001, 8.0, 9.899], [-0.0, 7.996, 9.9], [7.98, 11.981, 9.917], [4.012, 11.982, 9.92], [3.982, 4.024, 9.926], [0.011, 4.022, 9.928], [3.999, 1.996, 11.282], [8.001, 1.993, 11.283], [7.928, 9.951, 11.366], [4.07, 9.953, 11.369], [3.937, 6.047, 11.382], [0.068, 6.044, 11.385], [1.992, 8.101, 13.478], [5.994, 7.884, 13.478], [7.333, 4.862, 13.625], [4.662, 4.86, 13.625], [0.658, 11.081, 13.62], [3.328, 11.077, 13.623], [1.996, 1.854, 13.837], [5.998, 2.076, 13.842], [5.996, 11.017, 14.185], [1.995, 4.938, 14.176], [0.089, 6.647, 15.494], [3.901, 6.648, 15.491], [7.899, 9.322, 15.512], [4.097, 9.323, 15.516], [3.913, 3.319, 15.664], [0.079, 3.319, 15.663], [4.079, 0.595, 15.677], [7.916, 0.596, 15.677], [1.996, 1.904, 17.106], [1.997, 8.034, 16.96], [5.999, 2.013, 17.108], [5.999, 7.924, 16.963], [1.995, 10.934, 16.784], [1.996, 5.002, 17.064], [5.997, 10.942, 17.103], [5.997, 5.006, 16.763], [3.973, 0.408, 18.6], [4.027, 6.48, 18.508], [8.021, 0.408, 18.599], [7.967, 6.48, 18.509], [3.966, 9.484, 18.551], [4.017, 3.485, 18.567], [8.028, 9.483, 18.55], [7.98, 3.486, 18.567], [1.996, 10.952, 20.098], [1.997, 4.975, 20.009], [5.997, 10.957, 20.149], [5.999, 4.974, 19.984], [1.995, 7.992, 20.024], [1.996, 1.926, 20.061], [5.998, 7.989, 20.042], [5.999, 1.945, 20.075], [3.998, 9.462, 21.606], [3.995, 3.48, 21.522], [7.991, 9.464, 21.605], [7.997, 3.48, 21.524], [4.005, 6.452, 21.488], [4.003, 0.44, 21.621], [7.99, 6.452, 21.49], [7.99, 0.438, 21.619]]}, "structure_relaxed_in_r2scan": {"lattice_angstrom": [[8.005, 0.0, 0.0], [0.0, 12.007, 0.0], [-0.011, 4.83, 40.132]], "species": ["Pd", "Pd", "La", "Pd", "Pd", "La", "La", "La", "Pd", "Pd", "Pd", "Pd", "Pd", "Pd", "Pd", "Pd", "Te", "Pd", "Pd", "La", "La", "La", "La", "La", "Te", "Te", "Te", "Te", "Te", "Te", "Be", "Be", "Be", "Be", "Be", "Be", "Te", "Te", "Te", "Te", "Te", "Te", "Be", "Be", "Be", "Be", "Be", "Be", "Te", "Te", "Te", "Te", "Te", "Te", "Be", "Be", "Be", "Be", "Be", "Be", "Te", "Te", "Te", "Te", "Te", "Te", "Be", "Be", "Be", "Be", "Be", "Be", "Te", "Te", "Te", "Te", "Te", "Te", "Be", "Be", "Be", "Be", "Be", "Be", "Te", "Te", "Te", "Te", "Te", "Te", "Be", "Be", "Be", "Be", "Be", "Be", "Te", "Te", "Te", "Te", "Te", "Te", "Be", "Be", "Be", "Be", "Be", "Be", "Te", "Te", "Te", "Te", "Te", "Te", "Be", "Be", "Be", "Be", "Be", "Be", "Te", "Te", "Te", "Te", "Te", "Te", "La", "La", "Pd", "Pd", "Pd", "Pd", "La", "La", "Pd", "Pd", "Pd", "Pd", "Pd", "Pd", "Pd", "Pd", "Pd", "Pd", "Pd", "Pd", "Pd", "Pd", "La", "La", "La", "La", "Pd", "Pd", "Pd", "Pd", "Pd", "Pd", "Pd", "Pd", "Pd", "Pd", "Pd", "Pd", "La", "La", "La", "La", "Pd", "Pd", "Pd", "Pd", "Pd", "Pd", "Pd", "Pd"], "cartesian_positions_angstrom": [[2.008, 3.074, -17.076], [2.008, 9.193, -17.057], [2.009, 0.158, -17.216], [6.01, 2.986, -16.941], [6.01, 9.316, -16.888], [6.01, 0.147, -17.096], [6.009, 6.138, -16.903], [2.007, 6.144, -16.953], [7.985, 4.289, -15.674], [4.035, 4.287, -15.675], [4.06, 7.974, -15.634], [7.96, 7.972, -15.635], [7.968, 10.674, -15.424], [4.052, 10.675, -15.421], [7.929, 1.6, -15.411], [4.098, 1.599, -15.403], [2.005, 0.086, -14.061], [3.769, 6.1, -13.804], [0.229, 6.1, -13.801], [2.004, 8.812, -13.797], [2.004, 3.374, -13.797], [6.005, 4.013, -13.339], [6.005, 7.982, -13.174], [6.006, 12.013, -13.248], [4.074, 2.009, -11.402], [7.938, 2.009, -11.403], [4.069, 10.024, -11.383], [7.942, 10.024, -11.383], [0.03, 5.982, -11.226], [3.979, 5.982, -11.228], [2.003, 1.999, -9.984], [2.003, 10.015, -9.961], [6.006, 6.002, -9.871], [6.005, 2.067, -9.885], [6.005, 9.965, -9.864], [2.005, 6.002, -9.821], [2.003, 0.007, -8.555], [2.003, 8.038, -8.493], [2.003, 3.967, -8.492], [6.005, 0.012, -8.506], [6.005, 4.016, -8.443], [6.005, 7.998, -8.445], [0.004, 0.004, -7.096], [4.002, 0.004, -7.096], [0.01, 3.993, -7.057], [0.01, 8.016, -7.056], [3.995, 3.993, -7.057], [3.996, 8.016, -7.056], [4.0, 1.991, -5.662], [3.994, 6.004, -5.66], [4.0, 10.02, -5.664], [0.004, 1.991, -5.662], [0.01, 6.005, -5.66], [0.004, 10.02, -5.664], [6.004, 10.006, -4.245], [6.004, 2.001, -4.245], [6.004, 6.004, -4.245], [2.001, 10.006, -4.245], [2.001, 2.001, -4.245], [2.001, 6.004, -4.245], [6.004, 12.007, -2.83], [6.004, 4.002, -2.83], [6.004, 8.005, -2.83], [2.001, 12.007, -2.83], [2.001, 4.002, -2.83], [2.001, 8.005, -2.83], [0.0, 8.005, -1.415], [0.0, 0.0, -1.415], [0.0, 4.002, -1.415], [4.002, 8.005, -1.415], [4.002, 0.0, -1.415], [4.002, 4.002, -1.415], [0.0, 10.006, 0.0], [0.0, 2.001, 0.0], [0.0, 6.004, 0.0], [4.002, 10.006, 0.0], [4.002, 2.001, 0.0], [4.002, 6.004, 0.0], [2.001, 6.004, 1.415], [2.001, 10.006, 1.415], [2.001, 2.001, 1.415], [6.004, 6.004, 1.415], [6.004, 10.006, 1.415], [6.004, 2.001, 1.415], [2.001, 8.005, 2.83], [2.001, 12.007, 2.83], [2.001, 4.002, 2.83], [6.004, 8.005, 2.83], [6.004, 12.007, 2.83], [6.004, 4.002, 2.83], [4.002, 4.002, 4.245], [4.002, 8.005, 4.245], [4.002, 0.0, 4.245], [8.005, 4.002, 4.245], [8.005, 8.005, 4.245], [8.005, 0.0, 4.245], [4.004, 6.0, 5.65], [3.999, 10.007, 5.65], [4.001, 2.001, 5.676], [-0.002, 6.0, 5.65], [0.002, 10.007, 5.65], [8.004, 2.001, 5.676], [6.003, 10.014, 7.064], [2.001, 5.99, 7.064], [6.003, 5.993, 7.069], [2.0, 10.01, 7.071], [6.002, 2.015, 7.112], [2.0, 1.986, 7.114], [2.002, 7.999, 8.457], [6.004, 8.001, 8.454], [6.002, 11.993, 8.494], [2.0, 4.014, 8.499], [2.0, 11.968, 8.531], [6.003, 4.038, 8.533], [4.005, 7.996, 9.866], [-0.002, 7.996, 9.866], [7.982, 11.985, 9.939], [4.021, 11.985, 9.94], [3.982, 4.02, 9.943], [0.018, 4.02, 9.944], [4.0, 1.999, 11.294], [8.001, 1.998, 11.295], [7.903, 9.93, 11.355], [4.103, 9.929, 11.355], [3.907, 6.07, 11.369], [0.097, 6.07, 11.37], [1.997, 8.137, 13.434], [5.999, 7.827, 13.438], [7.363, 4.859, 13.615], [4.637, 4.859, 13.617], [0.635, 11.082, 13.614], [3.357, 11.081, 13.615], [1.997, 1.874, 13.806], [6.0, 2.038, 13.813], [5.998, 11.023, 14.191], [1.998, 4.906, 14.185], [0.099, 6.644, 15.465], [3.895, 6.644, 15.466], [7.901, 9.309, 15.48], [4.097, 9.309, 15.481], [3.94, 3.315, 15.666], [0.054, 3.316, 15.666], [4.059, 0.596, 15.68], [7.94, 0.596, 15.68], [1.997, 1.919, 17.097], [1.997, 8.024, 16.951], [5.999, 2.001, 17.102], [5.999, 7.92, 16.948], [1.997, 10.93, 16.789], [1.996, 4.989, 17.075], [5.999, 10.946, 17.103], [5.999, 5.01, 16.772], [3.974, 0.416, 18.583], [4.03, 6.493, 18.505], [8.024, 0.415, 18.583], [7.968, 6.493, 18.505], [3.97, 9.471, 18.527], [4.025, 3.485, 18.562], [8.027, 9.472, 18.527], [7.971, 3.485, 18.562], [1.996, 10.955, 20.072], [1.996, 4.979, 20.014], [5.998, 10.961, 20.133], [5.999, 4.982, 20.008], [1.996, 8.004, 20.016], [1.996, 1.925, 20.045], [5.999, 7.986, 20.042], [5.999, 1.957, 20.079], [4.008, 9.475, 21.59], [4.01, 3.448, 21.552], [7.989, 9.475, 21.59], [7.989, 3.448, 21.553], [4.016, 6.49, 21.514], [4.011, 0.449, 21.612], [7.982, 6.489, 21.515], [7.987, 0.449, 21.612]]}}], "notes_on_the_results": {"notes": ["in cells 1, 2, 3 and 4 the two interfaces together are rich in the semiconductor's anions, as the search could choose among a face's endings and add atoms; a real contact with fewer to draw on could have another barrier", "in 3 of its 4 cells the two crystals have mixed, so the interface isn't abrupt: the barrier there is that of the mixed layer found, and not of the contact's own crystal and face, and the interface energy includes the heat of that reaction, as far as this thin cell and short search let it go", "the search could add or remove atoms at the chemical potentials given, as if from a reservoir, and the interface energy includes what that gained; had the two crystals been their only source, with pure elements left over, the same cells would give 0.62 J/m², or less if those elements reacted in turn"]}, "run_times": ["structure search with the learned potential PET-MAD, 5 runs (124 to 176 atoms): 765 to 918 s each on 16 vCPUs (AMD EPYC).", "r²SCAN relaxation in our DFT code, 4 runs (124 to 176 atoms): 139 to 435 s each on 16 vCPUs (AMD EPYC, Intel Xeon).", "r²SCAN single point in our DFT code (138 atoms): 1,297 s on 16 vCPUs (AMD EPYC).", "r²SCAN single point in our DFT code (124 atoms): 250 s on 16 vCPUs (AMD EPYC).", "r²SCAN single point in our DFT code, 2 runs (176 atoms): 114 to 383 s each on 60 vCPUs (AMD EPYC, Intel Xeon)."]}